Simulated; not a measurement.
{"series": "The structure and bands of amorphous InGaZnO₄", "what_changes": "its density, by the room that its melt was given", "about": "These values are gathered from the members' own records, and the series may have further members that aren't given here. A pair of members is compared in the methods that have both. The methods disagree on it if two put it in opposite orders, each by more than any stated margin, and it's otherwise too close to tell if one is within that margin. Signs are counted likewise. A percentage is null where the mean size is within the margin. Agreement between methods doesn't show that they're right.", "quantities": [{"quantity": "gap, in eV", "methods_and_checks": ["Plane-wave PAW calculations in the DFT code, on periodic amorphous cells of about 72 metal atoms, which a learned potential quenched and r²SCAN relaxed. The other methods are single points there, and the nuclei are at rest. DD-PBE0 has 1/ε∞ of exact exchange, and HISS is a double range-separated hybrid. DD-RSH-CAM has Thomas and Fermi's range here, counting the d shells, which isn't fitted to ε(q) as the published method's is. Each value is from six to eight cells, which the methods share, so they can agree on a difference that is only the cells' scatter. Cells that began to crystallise were dropped, and r²SCAN aged the rest by keeping the lower forms that passing defects set off. Real films are sputtered or grown, and not quenched. The gap is from the highest filled level to the lowest empty one. The former is a localised tail state, so it isn't a Tauc gap. Before any ageing, eight cells of InGaZnO₄ that were three times as large had mean gaps at Γ 11 ± 4% narrower in r²SCAN and 7 ± 2% in HSE06 than eight of this size (with standard errors). So the gap isn't converged in size, probably since a larger cell holds a deeper tail state. Against measured films, r²SCAN's densities of InGaZnO₄, In₂O₃ and Ga₂O₃ were 2.3% off and the peaks of six bond lengths 0.9% (root mean squares), within our bars of 5 and 2%. Ten measured gaps, of eight compositions from In:Ga:Zn 1:0:1 to Ga₂O₃, were compared with the nearest of ours. On average HSE06's were 21% too narrow, which misses our bar of 15%, r²SCAN's 56%, TASK's 25% and those of G₀W₀ on r²SCAN 6%, while HISS's were 8% too wide, DD-PBE0's 9% and DD-RSH-CAM's 34%. A measured gap is an extrapolated onset, which leaves out the tail states that set these. HSE06's changes with composition were off by 18% of the measured changes (0.14 eV), within our bar of 50%. With no bar set, for InGaZnO₄ and Ga₂O₃ the root of DD-PBE0's ε∞ was 3 to 5% under the refractive index at 620 to 980 nm, and that ε∞ with the ions' part was 1 and 10% over the static permittivity. The masses and edges weren't checked."], "members": [{"member": "5.84 g/cm³, cooled at 10 K/ps", "note": "r²SCAN's standard error over 8 cells is 0.04. The two DD hybrids take 1/ε∞ = 0.276.", "r²SCAN": 1.37, "TASK": 2.33, "HSE06": 2.49, "HISS": 3.39, "DD-PBE0": 3.43, "DD-RSH-CAM": 4.22, "G₀W₀ on r²SCAN": 2.95}, {"member": "5.53 g/cm³, cooled at 10 K/ps", "note": "r²SCAN's standard error over 8 cells is 0.04. The two DD hybrids take 1/ε∞ = 0.292.", "r²SCAN": 1.37, "TASK": 2.37, "HSE06": 2.52, "HISS": 3.42, "DD-PBE0": 3.63, "DD-RSH-CAM": 4.46, "G₀W₀ on r²SCAN": 3.06}, {"member": "5.24 g/cm³, cooled at 10 K/ps", "note": "r²SCAN's standard error over 8 cells is 0.04. The two DD hybrids take 1/ε∞ = 0.307.", "r²SCAN": 1.39, "TASK": 2.39, "HSE06": 2.52, "HISS": 3.4, "DD-PBE0": 3.78, "DD-RSH-CAM": 4.56, "G₀W₀ on r²SCAN": 3.08}, {"member": "4.75 g/cm³, cooled at 10 K/ps", "note": "r²SCAN's standard error over 8 cells is 0.06. The two DD hybrids take 1/ε∞ = 0.337.", "r²SCAN": 1.49, "TASK": 2.47, "HSE06": 2.61, "HISS": 3.47, "DD-PBE0": 4.15, "DD-RSH-CAM": 4.91, "G₀W₀ on r²SCAN": 3.23}], "agreement": {"margin": 0.1, "all methods": {"on_each_member's_sign": {"agree": 4, "disagree": 0}, "on_each_pair's_order": {"agree": 0, "disagree": 0, "too_close_to_tell": 6}}, "TASK against r²SCAN": {"on_each_member's_sign": {"agree": 4, "disagree": 0}, "on_each_pair's_order": {"agree": 1, "disagree": 0, "too_close_to_tell": 5}, "mean_difference": 0.985, "mean_absolute_difference_as_percent_of_the_mean_size": 70.1, "mean_absolute_difference_in_changes_between_members_as_percent_of_their_mean_size": null}, "HSE06 against r²SCAN": {"on_each_member's_sign": {"agree": 4, "disagree": 0}, "on_each_pair's_order": {"agree": 1, "disagree": 0, "too_close_to_tell": 5}, "mean_difference": 1.13, "mean_absolute_difference_as_percent_of_the_mean_size": 80.4, "mean_absolute_difference_in_changes_between_members_as_percent_of_their_mean_size": null}, "HISS against r²SCAN": {"on_each_member's_sign": {"agree": 4, "disagree": 0}, "on_each_pair's_order": {"agree": 0, "disagree": 0, "too_close_to_tell": 6}, "mean_difference": 2.02, "mean_absolute_difference_as_percent_of_the_mean_size": 143.4, "mean_absolute_difference_in_changes_between_members_as_percent_of_their_mean_size": null}, "DD-PBE0 against r²SCAN": {"on_each_member's_sign": {"agree": 4, "disagree": 0}, "on_each_pair's_order": {"agree": 2, "disagree": 0, "too_close_to_tell": 4}, "mean_difference": 2.34, "mean_absolute_difference_as_percent_of_the_mean_size": 166.7, "mean_absolute_difference_in_changes_between_members_as_percent_of_their_mean_size": null}, "DD-RSH-CAM against r²SCAN": {"on_each_member's_sign": {"agree": 4, "disagree": 0}, "on_each_pair's_order": {"agree": 2, "disagree": 0, "too_close_to_tell": 4}, "mean_difference": 3.13, "mean_absolute_difference_as_percent_of_the_mean_size": 223.0, "mean_absolute_difference_in_changes_between_members_as_percent_of_their_mean_size": null}, "G₀W₀ on r²SCAN against r²SCAN": {"on_each_member's_sign": {"agree": 4, "disagree": 0}, "on_each_pair's_order": {"agree": 2, "disagree": 0, "too_close_to_tell": 4}, "mean_difference": 1.68, "mean_absolute_difference_as_percent_of_the_mean_size": 119.2, "mean_absolute_difference_in_changes_between_members_as_percent_of_their_mean_size": null}}}, {"quantity": "valence edge against a reference at the O atoms, in eV", "methods_and_checks": ["Plane-wave PAW calculations in the DFT code, on periodic amorphous cells of about 72 metal atoms, which a learned potential quenched and r²SCAN relaxed. The other methods are single points there, and the nuclei are at rest. DD-PBE0 has 1/ε∞ of exact exchange, and HISS is a double range-separated hybrid. DD-RSH-CAM has Thomas and Fermi's range here, counting the d shells, which isn't fitted to ε(q) as the published method's is. Each value is from six to eight cells, which the methods share, so they can agree on a difference that is only the cells' scatter. Cells that began to crystallise were dropped, and r²SCAN aged the rest by keeping the lower forms that passing defects set off. Real films are sputtered or grown, and not quenched. An edge's zero is the electrostatic potential within 0.5 Å of the O nuclei, less the free atom's, as a mean. It depends on the PAW datasets, so only changes between films in one method mean anything. Those aren't band offsets, since the zero moves with O's neighbours, as a core level does. Before any ageing, eight cells of InGaZnO₄ that were three times as large had mean gaps at Γ 11 ± 4% narrower in r²SCAN and 7 ± 2% in HSE06 than eight of this size (with standard errors). So the gap isn't converged in size, probably since a larger cell holds a deeper tail state."], "members": [{"member": "5.84 g/cm³, cooled at 10 K/ps", "note": "r²SCAN's standard error over 8 cells is 0.03. The two DD hybrids take 1/ε∞ = 0.276.", "r²SCAN": -10.15, "TASK": -10.63, "HSE06": -10.97, "HISS": -11.97, "DD-PBE0": -11.57, "DD-RSH-CAM": -12.38}, {"member": "5.53 g/cm³, cooled at 10 K/ps", "note": "r²SCAN's standard error over 8 cells is 0.05. The two DD hybrids take 1/ε∞ = 0.292.", "r²SCAN": -10.09, "TASK": -10.58, "HSE06": -10.95, "HISS": -11.96, "DD-PBE0": -11.67, "DD-RSH-CAM": -12.53}, {"member": "5.24 g/cm³, cooled at 10 K/ps", "note": "r²SCAN's standard error over 8 cells is 0.04. The two DD hybrids take 1/ε∞ = 0.307.", "r²SCAN": -10.1, "TASK": -10.58, "HSE06": -10.94, "HISS": -11.94, "DD-PBE0": -11.76, "DD-RSH-CAM": -12.59}, {"member": "4.75 g/cm³, cooled at 10 K/ps", "note": "r²SCAN's standard error over 8 cells is 0.05. The two DD hybrids take 1/ε∞ = 0.337.", "r²SCAN": -10.13, "TASK": -10.6, "HSE06": -10.96, "HISS": -11.97, "DD-PBE0": -12.01, "DD-RSH-CAM": -12.82}], "agreement": {"margin": 0.09, "all methods": {"on_each_member's_sign": {"agree": 4, "disagree": 0}, "on_each_pair's_order": {"agree": 0, "disagree": 0, "too_close_to_tell": 6}}, "TASK against r²SCAN": {"on_each_member's_sign": {"agree": 4, "disagree": 0}, "on_each_pair's_order": {"agree": 0, "disagree": 0, "too_close_to_tell": 6}, "mean_difference": -0.48, "mean_absolute_difference_as_percent_of_the_mean_size": 4.7, "mean_absolute_difference_in_changes_between_members_as_percent_of_their_mean_size": null}, "HSE06 against r²SCAN": {"on_each_member's_sign": {"agree": 4, "disagree": 0}, "on_each_pair's_order": {"agree": 0, "disagree": 0, "too_close_to_tell": 6}, "mean_difference": -0.837, "mean_absolute_difference_as_percent_of_the_mean_size": 8.3, "mean_absolute_difference_in_changes_between_members_as_percent_of_their_mean_size": null}, "HISS against r²SCAN": {"on_each_member's_sign": {"agree": 4, "disagree": 0}, "on_each_pair's_order": {"agree": 0, "disagree": 0, "too_close_to_tell": 6}, "mean_difference": -1.84, "mean_absolute_difference_as_percent_of_the_mean_size": 18.2, "mean_absolute_difference_in_changes_between_members_as_percent_of_their_mean_size": null}, "DD-PBE0 against r²SCAN": {"on_each_member's_sign": {"agree": 4, "disagree": 0}, "on_each_pair's_order": {"agree": 0, "disagree": 0, "too_close_to_tell": 6}, "mean_difference": -1.63, "mean_absolute_difference_as_percent_of_the_mean_size": 16.2, "mean_absolute_difference_in_changes_between_members_as_percent_of_their_mean_size": null}, "DD-RSH-CAM against r²SCAN": {"on_each_member's_sign": {"agree": 4, "disagree": 0}, "on_each_pair's_order": {"agree": 0, "disagree": 0, "too_close_to_tell": 6}, "mean_difference": -2.46, "mean_absolute_difference_as_percent_of_the_mean_size": 24.3, "mean_absolute_difference_in_changes_between_members_as_percent_of_their_mean_size": null}}}, {"quantity": "conduction edge against a reference at the O atoms, in eV", "methods_and_checks": ["Plane-wave PAW calculations in the DFT code, on periodic amorphous cells of about 72 metal atoms, which a learned potential quenched and r²SCAN relaxed. The other methods are single points there, and the nuclei are at rest. DD-PBE0 has 1/ε∞ of exact exchange, and HISS is a double range-separated hybrid. DD-RSH-CAM has Thomas and Fermi's range here, counting the d shells, which isn't fitted to ε(q) as the published method's is. Each value is from six to eight cells, which the methods share, so they can agree on a difference that is only the cells' scatter. Cells that began to crystallise were dropped, and r²SCAN aged the rest by keeping the lower forms that passing defects set off. Real films are sputtered or grown, and not quenched. An edge's zero is the electrostatic potential within 0.5 Å of the O nuclei, less the free atom's, as a mean. It depends on the PAW datasets, so only changes between films in one method mean anything. Those aren't band offsets, since the zero moves with O's neighbours, as a core level does."], "members": [{"member": "5.84 g/cm³, cooled at 10 K/ps", "note": "r²SCAN's standard error over 8 cells is 0.01. The two DD hybrids take 1/ε∞ = 0.276.", "r²SCAN": -8.77, "TASK": -8.3, "HSE06": -8.48, "HISS": -8.58, "DD-PBE0": -8.13, "DD-RSH-CAM": -8.16}, {"member": "5.53 g/cm³, cooled at 10 K/ps", "note": "r²SCAN's standard error over 8 cells is 0.008. The two DD hybrids take 1/ε∞ = 0.292.", "r²SCAN": -8.72, "TASK": -8.21, "HSE06": -8.42, "HISS": -8.54, "DD-PBE0": -8.04, "DD-RSH-CAM": -8.07}, {"member": "5.24 g/cm³, cooled at 10 K/ps", "note": "r²SCAN's standard error over 8 cells is 0.01. The two DD hybrids take 1/ε∞ = 0.307.", "r²SCAN": -8.7, "TASK": -8.19, "HSE06": -8.41, "HISS": -8.54, "DD-PBE0": -7.99, "DD-RSH-CAM": -8.02}, {"member": "4.75 g/cm³, cooled at 10 K/ps", "note": "r²SCAN's standard error over 8 cells is 0.02. The two DD hybrids take 1/ε∞ = 0.337.", "r²SCAN": -8.64, "TASK": -8.13, "HSE06": -8.35, "HISS": -8.5, "DD-PBE0": -7.86, "DD-RSH-CAM": -7.9}], "agreement": {"margin": 0.03, "all methods": {"on_each_member's_sign": {"agree": 4, "disagree": 0}, "on_each_pair's_order": {"agree": 5, "disagree": 0, "too_close_to_tell": 1}}, "TASK against r²SCAN": {"on_each_member's_sign": {"agree": 4, "disagree": 0}, "on_each_pair's_order": {"agree": 5, "disagree": 0, "too_close_to_tell": 1}, "mean_difference": 0.5, "mean_absolute_difference_as_percent_of_the_mean_size": 5.7, "mean_absolute_difference_in_changes_between_members_as_percent_of_their_mean_size": 29.3}, "HSE06 against r²SCAN": {"on_each_member's_sign": {"agree": 4, "disagree": 0}, "on_each_pair's_order": {"agree": 5, "disagree": 0, "too_close_to_tell": 1}, "mean_difference": 0.292, "mean_absolute_difference_as_percent_of_the_mean_size": 3.4, "mean_absolute_difference_in_changes_between_members_as_percent_of_their_mean_size": 7.3}, "HISS against r²SCAN": {"on_each_member's_sign": {"agree": 4, "disagree": 0}, "on_each_pair's_order": {"agree": 5, "disagree": 0, "too_close_to_tell": 1}, "mean_difference": 0.168, "mean_absolute_difference_as_percent_of_the_mean_size": 1.9, "mean_absolute_difference_in_changes_between_members_as_percent_of_their_mean_size": 41.5}, "DD-PBE0 against r²SCAN": {"on_each_member's_sign": {"agree": 4, "disagree": 0}, "on_each_pair's_order": {"agree": 5, "disagree": 0, "too_close_to_tell": 1}, "mean_difference": 0.702, "mean_absolute_difference_as_percent_of_the_mean_size": 8.1, "mean_absolute_difference_in_changes_between_members_as_percent_of_their_mean_size": 109.8}, "DD-RSH-CAM against r²SCAN": {"on_each_member's_sign": {"agree": 4, "disagree": 0}, "on_each_pair's_order": {"agree": 5, "disagree": 0, "too_close_to_tell": 1}, "mean_difference": 0.67, "mean_absolute_difference_as_percent_of_the_mean_size": 7.7, "mean_absolute_difference_in_changes_between_members_as_percent_of_their_mean_size": 102.4}}}, {"quantity": "electron's effective mass, in m₀", "methods_and_checks": ["Plane-wave PAW calculations in the DFT code, on periodic amorphous cells of about 72 metal atoms, which a learned potential quenched and r²SCAN relaxed. The other methods are single points there, and the nuclei are at rest. Each value is from six to eight cells, which the methods share, so they can agree on a difference that is only the cells' scatter. Cells that began to crystallise were dropped, and r²SCAN aged the rest by keeping the lower forms that passing defects set off. Real films are sputtered or grown, and not quenched. The mass is the mean of three at the conduction band's minimum, with no carriers."], "members": [{"member": "5.84 g/cm³, cooled at 10 K/ps", "note": "r²SCAN's standard error over 8 cells is 0.001.", "r²SCAN": 0.235, "TASK": 0.292, "HSE06": 0.261}, {"member": "5.53 g/cm³, cooled at 10 K/ps", "note": "r²SCAN's standard error over 8 cells is 0.002.", "r²SCAN": 0.254, "TASK": 0.314, "HSE06": 0.279}, {"member": "5.24 g/cm³, cooled at 10 K/ps", "note": "r²SCAN's standard error over 8 cells is 0.004.", "r²SCAN": 0.273, "TASK": 0.339, "HSE06": 0.299}, {"member": "4.75 g/cm³, cooled at 10 K/ps", "note": "r²SCAN's standard error over 8 cells is 0.003.", "r²SCAN": 0.307, "TASK": 0.372, "HSE06": 0.329}], "agreement": {"margin": 0.004, "all methods": {"on_each_member's_sign": {"agree": 4, "disagree": 0}, "on_each_pair's_order": {"agree": 6, "disagree": 0}}, "TASK against r²SCAN": {"on_each_member's_sign": {"agree": 4, "disagree": 0}, "on_each_pair's_order": {"agree": 6, "disagree": 0}, "mean_difference": 0.062, "mean_absolute_difference_as_percent_of_the_mean_size": 23.2, "mean_absolute_difference_in_changes_between_members_as_percent_of_their_mean_size": 13.6}, "HSE06 against r²SCAN": {"on_each_member's_sign": {"agree": 4, "disagree": 0}, "on_each_pair's_order": {"agree": 6, "disagree": 0}, "mean_difference": 0.0248, "mean_absolute_difference_as_percent_of_the_mean_size": 9.3, "mean_absolute_difference_in_changes_between_members_as_percent_of_their_mean_size": 5.5}}}, {"quantity": "optical permittivity ε∞", "methods_and_checks": ["Plane-wave PAW calculations in the DFT code, on periodic amorphous cells of about 72 metal atoms, which a learned potential quenched and r²SCAN relaxed. The other methods are single points there, and the nuclei are at rest. Each value is from six to eight cells, which the methods share, so they can agree on a difference that is only the cells' scatter. Cells that began to crystallise were dropped, and r²SCAN aged the rest by keeping the lower forms that passing defects set off. Real films are sputtered or grown, and not quenched. DD-PBE0's share of exact exchange is here 1.11 over r²SCAN's ε∞ of the cell."], "members": [{"member": "5.84 g/cm³, cooled at 10 K/ps", "note": "r²SCAN's standard error over 8 cells is 0.02.", "r²SCAN": 4.03, "DD-PBE0": 3.62}, {"member": "5.53 g/cm³, cooled at 10 K/ps", "note": "r²SCAN's standard error over 8 cells is 0.02.", "r²SCAN": 3.84, "DD-PBE0": 3.42}, {"member": "5.24 g/cm³, cooled at 10 K/ps", "note": "r²SCAN's standard error over 8 cells is 0.04.", "r²SCAN": 3.68, "DD-PBE0": 3.26}, {"member": "4.75 g/cm³, cooled at 10 K/ps", "note": "r²SCAN's standard error over 8 cells is 0.03.", "r²SCAN": 3.38, "DD-PBE0": 2.97}], "agreement": {"margin": 0.05, "DD-PBE0 against r²SCAN": {"on_each_member's_sign": {"agree": 4, "disagree": 0}, "on_each_pair's_order": {"agree": 6, "disagree": 0}, "mean_difference": -0.415, "mean_absolute_difference_as_percent_of_the_mean_size": 11.1, "mean_absolute_difference_in_changes_between_members_as_percent_of_their_mean_size": 1.9}}}, {"quantity": "ions' part of the static permittivity", "methods_and_checks": ["Plane-wave PAW calculations in the DFT code, on periodic amorphous cells of about 72 metal atoms, which a learned potential quenched and r²SCAN relaxed. The other methods are single points there, and the nuclei are at rest. Each value is from six to eight cells, which the methods share, so they can agree on a difference that is only the cells' scatter. Cells that began to crystallise were dropped, and r²SCAN aged the rest by keeping the lower forms that passing defects set off. Real films are sputtered or grown, and not quenched. The ions' part is harmonic and at fixed strain, and one soft mode can raise it greatly, so a film's is its cells' median."], "members": [{"member": "5.84 g/cm³, cooled at 10 K/ps", "note": "r²SCAN's standard error over 8 cells is 0.3.", "r²SCAN": 9.5}, {"member": "5.53 g/cm³, cooled at 10 K/ps", "note": "r²SCAN's standard error over 8 cells is 0.2.", "r²SCAN": 7.6}, {"member": "5.24 g/cm³, cooled at 10 K/ps", "note": "r²SCAN's standard error over 8 cells is 0.2.", "r²SCAN": 6.8}, {"member": "4.75 g/cm³, cooled at 10 K/ps", "note": "r²SCAN's standard error over 8 cells is 0.2.", "r²SCAN": 5.0}]}, {"quantity": "density, in g/cm³", "methods_and_checks": ["Plane-wave PAW calculations in the DFT code, on periodic amorphous cells of about 72 metal atoms, which a learned potential quenched and r²SCAN relaxed. The other methods are single points there, and the nuclei are at rest. Each value is from six to eight cells, which the methods share, so they can agree on a difference that is only the cells' scatter. Cells that began to crystallise were dropped, and r²SCAN aged the rest by keeping the lower forms that passing defects set off. Real films are sputtered or grown, and not quenched."], "members": [{"member": "5.84 g/cm³, cooled at 10 K/ps", "note": "r²SCAN's standard error over 8 cells is 0.03.", "r²SCAN": 5.84}, {"member": "5.53 g/cm³, cooled at 10 K/ps", "note": "r²SCAN's standard error over 8 cells is 0.04.", "r²SCAN": 5.53}, {"member": "5.24 g/cm³, cooled at 10 K/ps", "note": "r²SCAN's standard error over 8 cells is 0.06.", "r²SCAN": 5.24}, {"member": "4.75 g/cm³, cooled at 10 K/ps", "note": "r²SCAN's standard error over 8 cells is 0.04.", "r²SCAN": 4.75}]}, {"quantity": "mean In–O bond, in Å", "methods_and_checks": ["Plane-wave PAW calculations in the DFT code, on periodic amorphous cells of about 72 metal atoms, which a learned potential quenched and r²SCAN relaxed. The other methods are single points there, and the nuclei are at rest. Each value is from six to eight cells, which the methods share, so they can agree on a difference that is only the cells' scatter. Cells that began to crystallise were dropped, and r²SCAN aged the rest by keeping the lower forms that passing defects set off. Real films are sputtered or grown, and not quenched. A metal atom is bonded to each O within 2.65 Å for In, 2.4 for Ga and 2.5 for Zn."], "members": [{"member": "5.84 g/cm³, cooled at 10 K/ps", "note": "r²SCAN's standard error over 8 cells is 0.003.", "r²SCAN": 2.178}, {"member": "5.53 g/cm³, cooled at 10 K/ps", "note": "r²SCAN's standard error over 8 cells is 0.003.", "r²SCAN": 2.172}, {"member": "5.24 g/cm³, cooled at 10 K/ps", "note": "r²SCAN's standard error over 8 cells is 0.003.", "r²SCAN": 2.161}, {"member": "4.75 g/cm³, cooled at 10 K/ps", "note": "r²SCAN's standard error over 8 cells is 0.002.", "r²SCAN": 2.15}]}, {"quantity": "mean Ga–O bond, in Å", "methods_and_checks": ["Plane-wave PAW calculations in the DFT code, on periodic amorphous cells of about 72 metal atoms, which a learned potential quenched and r²SCAN relaxed. The other methods are single points there, and the nuclei are at rest. Each value is from six to eight cells, which the methods share, so they can agree on a difference that is only the cells' scatter. Cells that began to crystallise were dropped, and r²SCAN aged the rest by keeping the lower forms that passing defects set off. Real films are sputtered or grown, and not quenched. A metal atom is bonded to each O within 2.65 Å for In, 2.4 for Ga and 2.5 for Zn."], "members": [{"member": "5.84 g/cm³, cooled at 10 K/ps", "note": "r²SCAN's standard error over 8 cells is 0.005.", "r²SCAN": 1.89}, {"member": "5.53 g/cm³, cooled at 10 K/ps", "note": "r²SCAN's standard error over 8 cells is 0.003.", "r²SCAN": 1.875}, {"member": "5.24 g/cm³, cooled at 10 K/ps", "note": "r²SCAN's standard error over 8 cells is 0.004.", "r²SCAN": 1.864}, {"member": "4.75 g/cm³, cooled at 10 K/ps", "note": "r²SCAN's standard error over 8 cells is 0.003.", "r²SCAN": 1.864}]}, {"quantity": "mean Zn–O bond, in Å", "methods_and_checks": ["Plane-wave PAW calculations in the DFT code, on periodic amorphous cells of about 72 metal atoms, which a learned potential quenched and r²SCAN relaxed. The other methods are single points there, and the nuclei are at rest. Each value is from six to eight cells, which the methods share, so they can agree on a difference that is only the cells' scatter. Cells that began to crystallise were dropped, and r²SCAN aged the rest by keeping the lower forms that passing defects set off. Real films are sputtered or grown, and not quenched. A metal atom is bonded to each O within 2.65 Å for In, 2.4 for Ga and 2.5 for Zn."], "members": [{"member": "5.84 g/cm³, cooled at 10 K/ps", "note": "r²SCAN's standard error over 8 cells is 0.006.", "r²SCAN": 2.019}, {"member": "5.53 g/cm³, cooled at 10 K/ps", "note": "r²SCAN's standard error over 8 cells is 0.004.", "r²SCAN": 2.007}, {"member": "5.24 g/cm³, cooled at 10 K/ps", "note": "r²SCAN's standard error over 8 cells is 0.005.", "r²SCAN": 1.995}, {"member": "4.75 g/cm³, cooled at 10 K/ps", "note": "r²SCAN's standard error over 8 cells is 0.002.", "r²SCAN": 1.982}]}, {"quantity": "mean number of bonds of In", "methods_and_checks": ["Plane-wave PAW calculations in the DFT code, on periodic amorphous cells of about 72 metal atoms, which a learned potential quenched and r²SCAN relaxed. The other methods are single points there, and the nuclei are at rest. Each value is from six to eight cells, which the methods share, so they can agree on a difference that is only the cells' scatter. Cells that began to crystallise were dropped, and r²SCAN aged the rest by keeping the lower forms that passing defects set off. Real films are sputtered or grown, and not quenched. A metal atom is bonded to each O within 2.65 Å for In, 2.4 for Ga and 2.5 for Zn."], "members": [{"member": "5.84 g/cm³, cooled at 10 K/ps", "note": "r²SCAN's standard error over 8 cells is 0.04.", "r²SCAN": 5.47}, {"member": "5.53 g/cm³, cooled at 10 K/ps", "note": "r²SCAN's standard error over 8 cells is 0.03.", "r²SCAN": 5.4}, {"member": "5.24 g/cm³, cooled at 10 K/ps", "note": "r²SCAN's standard error over 8 cells is 0.03.", "r²SCAN": 5.18}, {"member": "4.75 g/cm³, cooled at 10 K/ps", "note": "r²SCAN's standard error over 8 cells is 0.03.", "r²SCAN": 5.05}]}, {"quantity": "mean number of bonds of Ga", "methods_and_checks": ["Plane-wave PAW calculations in the DFT code, on periodic amorphous cells of about 72 metal atoms, which a learned potential quenched and r²SCAN relaxed. The other methods are single points there, and the nuclei are at rest. Each value is from six to eight cells, which the methods share, so they can agree on a difference that is only the cells' scatter. Cells that began to crystallise were dropped, and r²SCAN aged the rest by keeping the lower forms that passing defects set off. Real films are sputtered or grown, and not quenched. A metal atom is bonded to each O within 2.65 Å for In, 2.4 for Ga and 2.5 for Zn."], "members": [{"member": "5.84 g/cm³, cooled at 10 K/ps", "note": "r²SCAN's standard error over 8 cells is 0.06.", "r²SCAN": 4.34}, {"member": "5.53 g/cm³, cooled at 10 K/ps", "note": "r²SCAN's standard error over 8 cells is 0.02.", "r²SCAN": 4.18}, {"member": "5.24 g/cm³, cooled at 10 K/ps", "note": "r²SCAN's standard error over 8 cells is 0.02.", "r²SCAN": 4.11}, {"member": "4.75 g/cm³, cooled at 10 K/ps", "note": "r²SCAN's standard error over 8 cells is 0.03.", "r²SCAN": 4.1}]}, {"quantity": "mean number of bonds of Zn", "methods_and_checks": ["Plane-wave PAW calculations in the DFT code, on periodic amorphous cells of about 72 metal atoms, which a learned potential quenched and r²SCAN relaxed. The other methods are single points there, and the nuclei are at rest. Each value is from six to eight cells, which the methods share, so they can agree on a difference that is only the cells' scatter. Cells that began to crystallise were dropped, and r²SCAN aged the rest by keeping the lower forms that passing defects set off. Real films are sputtered or grown, and not quenched. A metal atom is bonded to each O within 2.65 Å for In, 2.4 for Ga and 2.5 for Zn."], "members": [{"member": "5.84 g/cm³, cooled at 10 K/ps", "note": "r²SCAN's standard error over 8 cells is 0.06.", "r²SCAN": 4.27}, {"member": "5.53 g/cm³, cooled at 10 K/ps", "note": "r²SCAN's standard error over 8 cells is 0.03.", "r²SCAN": 4.15}, {"member": "5.24 g/cm³, cooled at 10 K/ps", "note": "r²SCAN's standard error over 8 cells is 0.04.", "r²SCAN": 4.03}, {"member": "4.75 g/cm³, cooled at 10 K/ps", "note": "r²SCAN's standard error over 8 cells is 0.02.", "r²SCAN": 3.92}]}, {"quantity": "mean number of bonds of O", "methods_and_checks": ["Plane-wave PAW calculations in the DFT code, on periodic amorphous cells of about 72 metal atoms, which a learned potential quenched and r²SCAN relaxed. The other methods are single points there, and the nuclei are at rest. Each value is from six to eight cells, which the methods share, so they can agree on a difference that is only the cells' scatter. Cells that began to crystallise were dropped, and r²SCAN aged the rest by keeping the lower forms that passing defects set off. Real films are sputtered or grown, and not quenched. A metal atom is bonded to each O within 2.65 Å for In, 2.4 for Ga and 2.5 for Zn."], "members": [{"member": "5.84 g/cm³, cooled at 10 K/ps", "note": "r²SCAN's standard error over 8 cells is 0.03.", "r²SCAN": 3.52}, {"member": "5.53 g/cm³, cooled at 10 K/ps", "note": "r²SCAN's standard error over 8 cells is 0.01.", "r²SCAN": 3.43}, {"member": "5.24 g/cm³, cooled at 10 K/ps", "note": "r²SCAN's standard error over 8 cells is 0.02.", "r²SCAN": 3.33}, {"member": "4.75 g/cm³, cooled at 10 K/ps", "note": "r²SCAN's standard error over 8 cells is 0.01.", "r²SCAN": 3.27}]}]}